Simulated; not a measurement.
{"reaction": "BH2(OSiMe3) → BH + SiMe3(OH)", "what": "Reductive elimination of H–OSiMe3 from (trimethylsiloxy)borane, in the gas", "ligands": {"OSiMe3": "trimethylsiloxo"}, "about": "Each species is calculated as one uncharged molecule in vacuum, in its lowest form found, whatever its form in a real solid, liquid or vapour. Molecules are chosen to fill series, and some have never been made.", "series": ["Reductive elimination of H–OSiMe3 from MH2(OSiMe3), in the gas", "Reductive elimination of H–X from BH2X, in the gas"], "method": {"program": "The DFT code, in Gaussian basis sets, with all electrons and scalar relativity (X2C).", "structures": "Shapes, conformers and spins were searched with the learned potential OrbMol-v2. The lowest few of each spin were then relaxed in PBE0-D3(BJ), which also gave the harmonic vibrations. That used x2c-TZVPPall on C and H, and the energies' basis on other atoms.", "energies": "Single points on those structures, each with a search for lower electronic states, in x2c-TZVPPall (quadruple zeta from K on) with added diffuse functions, and with no counterpoise correction. Open shells are unrestricted, and so is a singlet where that lowers it. Each species has the spin that is lowest in ωB97M-V, which is the main method. ωB97M(2) is a double hybrid.", "CCSD(T)": "On restricted Hartree–Fock orbitals, in x2c-TZVPPall, plus MP2's change on going to x2c-QZVPPall with added diffuse functions. Hf to Hg instead have cc-pwCVTZ-PP and cc-pwCVQZ-PP, with core potentials. The valence is correlated, with any shells just under it, and the rest is frozen. It isn't extrapolated to a complete basis.", "thermal_terms": "An ideal gas at 1 bar, of rigid rotors with PBE0-D3(BJ)'s unscaled harmonic vibrations. The entropy of modes under about 100 cm⁻¹ is damped by Grimme's formula. Only one conformer counts, so entropies and free energies of floppy molecules are rough. All the methods share these terms, and the spin–orbit shift.", "charges_and_bond_orders": "Intrinsic charges and spin populations come from the DFT code's own form of intrinsic atomic orbitals, and bond orders are Wiberg–Mayer indices in similar orbitals.", "spin_orbit_coupling": "Only degenerate radicals' first-order lowering is counted, from their PBE0 orbitals, or for a free atom from the DFT code's built-in PBE atom."}, "check_against_measurements": "This reaction counts as unchecked, as the check had too few cases like it. On 16 measured enthalpies of reductive elimination (of H2, CH4, SiH4 or a halogen, mostly from groups 13 and 14), ωB97M-V is off by a mean of 11 kJ/mol (3.7%), and passes the marks that were set beforehand.", "check_of_the_search": "Of 139 random reactions that were searched again, with 2.5 times the effort and other random starts, 0 of 263 species and 2 of 32 saddles came out over 4 kJ/mol lower. The largest fall in a barrier was 41 kJ/mol (13%). The reaction enthalpies moved by a mean of 0.1 kJ/mol (0.04%). That leaves out 1 whose repeat hadn't ended.", "doubts": ["Some of these results are doubtful; see the notes after them."], "products_less_reactants": {"enthalpy_at_298_K_kJ_per_mol": {"ωB97M-V": 492.4, "PBE0-D3(BJ)": 509.6, "r²SCAN-D4": 512.8, "ωB97M(2)": 496.6, "CCSD(T)": 473.6}, "agreement": "The 5 values agree on its sign. They span 39 kJ/mol, or 8% of ωB97M-V's.", "its_parts_kJ_per_mol": {"ωB97M-V electronic energy": 505.1, "spin–orbit shift": 0.0, "PBE0-D3(BJ) zero-point energy": -17.8, "heating to 298 K": 5.1}, "PBE0-D3(BJ)_entropy_at_298_K_J_per_mol_K": 143, "ωB97M-V_Gibbs_energy_at_1_bar_kJ_per_mol": {"298 K": 450, "500 K": 419, "700 K": 389}, "D3(BJ)_dispersion's_part_of_PBE0's_value_kJ_per_mol": 5.1}, "barrier": {"path": "One step, in the reactant's spin, in which a hydrogen moves from the centre to the ligand, which leaves. No other mechanism was searched, and one may be faster.", "search": "It's the lowest found in 24 tries with the learned potential OrbMol-v2, refined in PBE0-D3(BJ). Only the potential's own saddle, which lies close by, was followed downhill to both sides.", "check_against_measurements": "This reaction counts as unchecked, as the check had too few cases like it. A check on 9 measured activation energies (of β-hydride elimination from alkyls of B, Al and Ga, and of the decay of SiH4, Si2H6 and GeH4) missed its marks, as only 5 gave a saddle in PBE0. With ωB97M-V added for such saddles, 9 of the same cases give one, and ωB97M-V is off by a mean of 10 kJ/mol (6.3%), and most on Si2H6, whose saddle lies under its products. Its changes between like molecules are 83% off, and too few are clear for a verdict.", "notes": ["In enthalpy the saddle lies below the separate products, so parting those takes more than this barrier."], "from_the_separate_reactants_to_the_saddle_without_tunnelling": {"enthalpy_at_298_K_kJ_per_mol": {"ωB97M-V": 452.5, "PBE0-D3(BJ)": 451.4, "r²SCAN-D4": 452.1, "ωB97M(2)": 461.3, "CCSD(T)": 454.7}, "agreement": "The 5 values agree on its sign. They span 10 kJ/mol, or 2% of ωB97M-V's.", "its_parts_kJ_per_mol": {"ωB97M-V electronic energy": 466.5, "spin–orbit shift": 0.0, "PBE0-D3(BJ) zero-point energy": -15.0, "heating to 298 K": 1.0}, "PBE0-D3(BJ)_entropy_at_298_K_J_per_mol_K": 13, "ωB97M-V_Gibbs_energy_at_1_bar_kJ_per_mol": {"298 K": 449, "500 K": 446, "700 K": 443}, "D3(BJ)_dispersion's_part_of_PBE0's_value_kJ_per_mol": -1.8}, "saddle_in_PBE0-D3(BJ)": {"imaginary_wavenumber_cm⁻¹": 1370, "breaking": [{"bond": "B–H", "length_Å": 1.549, "order": 0.35}, {"bond": "B–O", "length_Å": 1.54, "order": 0.96}], "forming": [{"bond": "O–H", "length_Å": 1.053, "order": 0.49}], "moving_hydrogen's_intrinsic_charge_e": 0.37, "centre's_intrinsic_charge_e": -0.22, "atoms_Å": "B 0.000 0.000 0.000; H 1.474 -0.306 -0.364; H -1.010 -0.403 0.551; C -0.354 -3.538 0.726; Si 1.248 -2.612 0.806; C 1.653 -2.033 2.523; C 2.670 -3.488 -0.003; O 0.956 -1.197 -0.155; H -0.529 -3.942 -0.273; H -1.185 -2.874 0.976; H -0.360 -4.367 1.437; H 2.549 -1.408 2.531; H 1.830 -2.883 3.186; H 0.828 -1.449 2.937; H 2.909 -4.408 0.537; H 3.566 -2.864 -0.008; H 2.432 -3.754 -1.034"}}, "rates": {"method": "Transition-state theory for this one path, with no tunnelling or recrossing. It's capped where the step or its reverse would outrun the collisions of hard spheres 5 Å across. It's the forward rate alone, in the high-pressure limit, so a small molecule at a reactor's pressure can be far slower, and a surface far faster. The rates aren't checked against measurements, and an error of 10 kJ/mol changes one 8-fold at 300 °C. The methods share their entropies, whose error can be tenfold too, and isn't in the spread.", "200 °C": {"log10_of_the_rate_per_s": {"ωB97M-V": -36.7, "PBE0-D3(BJ)": -38.6, "r²SCAN-D4": -38.9, "ωB97M(2)": -37.3, "CCSD(T)": -36.5}, "spread_across_methods_in_powers_of_ten": 2.4, "in_ωB97M-V": {"set_by": "the products' parting", "ΔH_kJ_per_mol": 494, "log10_of_the_prefactor_of_exp(−ΔH/RT)_per_s": 17.8}}, "300 °C": {"log10_of_the_rate_per_s": {"ωB97M-V": -27.5, "PBE0-D3(BJ)": -28.7, "r²SCAN-D4": -29.0, "ωB97M(2)": -28.3, "CCSD(T)": -27.7}, "spread_across_methods_in_powers_of_ten": 1.5, "in_ωB97M-V": {"set_by": "the saddle", "ΔH_kJ_per_mol": 453, "log10_of_the_prefactor_of_exp(−ΔH/RT)_per_s": 13.8}}, "400 °C": {"log10_of_the_rate_per_s": {"ωB97M-V": -21.3, "PBE0-D3(BJ)": -21.8, "r²SCAN-D4": -22.1, "ωB97M(2)": -22.0, "CCSD(T)": -21.5}, "spread_across_methods_in_powers_of_ten": 0.8, "in_ωB97M-V": {"set_by": "the saddle", "ΔH_kJ_per_mol": 454, "log10_of_the_prefactor_of_exp(−ΔH/RT)_per_s": 13.9}}}, "species": [{"species": "BH2(OSiMe3)", "name": "(trimethylsiloxy)borane", "formula": "C3H11BOSi", "spin": "singlet", "starts_relaxed": {"by the learned potential": 32, "by DFT, until clearly higher": 3}, "in_PBE0-D3(BJ)": {"bonds_to_the_centre": [{"ligand": "H", "count": 2, "distances_Å": {"B–H": 1.2}, "bond_order": 0.96, "relaxed_force_constant_N_per_m": 362, "ligand's_intrinsic_charge_e": 0.0}, {"ligand": "OSiMe3", "count": 1, "distances_Å": {"B–O": 1.339}, "bond_order": 1.29, "relaxed_force_constant_N_per_m": 698, "ligand's_intrinsic_charge_e": -0.13}], "angles_degrees": {"H–B–H": [121], "H–B–O": [118, 121]}, "centre's_charge_e": {"intrinsic": 0.17, "Bader": 2.06}, "dipole_moment_D": 1.83, "highest_filled_level_eV": -7.95, "orbital_gap_eV": 7.49, "zero_point_energy_kJ_per_mol": 358.8, "entropy_at_298_K_J_per_mol_K": 399, "strongest_harmonic_infrared_bands_[cm⁻¹,km/mol]": [[864, 209], [878, 184], [1409, 434], [2524, 144], [2608, 215]], "atoms_Å": "B 0.000 0.000 0.000; H -0.400 0.950 -0.615; H 0.747 -0.798 -0.507; C -1.772 -1.990 2.931; Si -0.114 -1.284 2.466; C 0.649 -0.356 3.887; C 1.031 -2.614 1.840; O -0.405 -0.153 1.268; H -2.229 -2.508 2.085; H -2.455 -1.201 3.252; H -1.674 -2.707 3.750; H 1.608 0.081 3.601; H 0.823 -1.020 4.737; H -0.005 0.453 4.219; H 1.216 -3.348 2.629; H 1.995 -2.203 1.533; H 0.605 -3.142 0.985"}}, {"species": "BH", "name": "boron monohydride", "formula": "HB", "spin": "singlet", "spins_tried": ["singlet", "triplet"], "starts_relaxed": {"by the learned potential": 18, "by DFT, until clearly higher": 2}, "in_PBE0-D3(BJ)": {"bonds_to_the_centre": [{"ligand": "H", "count": 1, "distances_Å": {"B–H": 1.234}, "bond_order": 1.0, "relaxed_force_constant_N_per_m": 301, "ligand's_intrinsic_charge_e": 0.01}], "centre's_charge_e": {"intrinsic": -0.01, "Bader": 0.68}, "dipole_moment_D": 1.41, "highest_filled_level_eV": -6.81, "orbital_gap_eV": 4.51, "zero_point_energy_kJ_per_mol": 14.1, "entropy_at_298_K_J_per_mol_K": 172, "strongest_harmonic_infrared_bands_[cm⁻¹,km/mol]": [[2352, 261]], "atoms_Å": "B 0.000 0.000 0.000; H -0.679 0.553 0.870"}}, {"species": "SiMe3(OH)", "name": "trimethylsilanol", "formula": "C3H10OSi", "smiles": "C[Si](C)(C)O", "spin": "singlet"}], "notes_on_the_results": {"doubts": ["The DFT code warned of BH in r²SCAN-D4 (unstable start), so that method's value is less sure."]}, "run_times": ["search over shapes, conformers and spins, with the learned potential OrbMol-v2, 3 runs (2 to 17 atoms): 12 to 46 s each on 4 vCPUs (AMD EPYC).", "PBE0-D3(BJ) relaxations and vibrations, in the DFT code (17 atoms): 92 s on 8 vCPUs (AMD EPYC).", "single points in four functionals, with PBE0's charges and bond orders, in the DFT code, 2 runs (17 atoms): 78 to 148 s each on 8 vCPUs (AMD EPYC).", "PBE0-D3(BJ) relaxations and vibrations, in the DFT code, 2 runs (2 to 15 atoms): 19 to 84 s each on 4 vCPUs (AMD EPYC).", "single points in four functionals, with PBE0's charges and bond orders, in the DFT code, 2 runs (2 to 15 atoms): 21 to 85 s each on 4 vCPUs (AMD EPYC).", "CCSD(T) in a triple-zeta basis, and MP2 in a quadruple-zeta one, in the DFT code, 3 runs (15 to 17 atoms): 52 to 102 s each on 16 vCPUs (AMD EPYC).", "CCSD(T) in a triple-zeta basis, and MP2 in a quadruple-zeta one, in the DFT code (2 atoms): 8 s on 4 vCPUs (AMD EPYC).", "search for the saddle point, with the learned potential OrbMol-v2 (17 atoms): 287 s on 4 vCPUs (AMD EPYC).", "PBE0-D3(BJ) saddle search and vibrations, in the DFT code (17 atoms): 119 s on 8 vCPUs (AMD EPYC)."]}